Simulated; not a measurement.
{"formula": "Zr4PdCu3", "space_group": "Cm", "property": "electric field gradients and quadrupole couplings", "method": {"name": "r²SCAN", "program": "our DFT code", "known_error": "In our tests on 74 crystals, 83 quadrupole couplings of various elements lay typically 10% from the measured ones, and within 25% four times in five, though small ones can be far off."}, "notes": ["The gradients are for atoms at rest. Vzz is the tensor's principal value of largest size. A coupling is the size of eQVzz/h, for the isotope's tabulated quadrupole moment Q (Stone, IAEA, INDC(NDS)-0833, 2021). A site's number counts its element's sites in the structure's order.", "The gradient at Pd is what is left of large parts that cancel. In our repeats of gradients over 0.3 × 10²¹ V/m² that passed our other checks, our DFT code's and VASP's sizes differed by over a quarter at 3 of 36 sites of Pd and 12 of 55 of Pt."], "caution": "Some of these results are doubtful; see the notes after them.", "values": {"sites": {"Zr1": {"Vzz_1e21_V_per_m2": -3.93, "asymmetry": 0.29, "isotope": "91Zr", "quadrupole_coupling_size_MHz": 16.7, "highest_NQR_line_MHz": 4.94}, "Zr2": {"Vzz_1e21_V_per_m2": -2.51, "asymmetry": 0.3, "isotope": "91Zr", "quadrupole_coupling_size_MHz": 10.7, "highest_NQR_line_MHz": 3.15}, "Zr3": {"Vzz_1e21_V_per_m2": 4.69, "asymmetry": 0.54, "isotope": "91Zr", "quadrupole_coupling_size_MHz": 20.0, "highest_NQR_line_MHz": 5.69}, "Pd": {"Vzz_1e21_V_per_m2": 10.5, "asymmetry": 0.1, "isotope": "105Pd", "quadrupole_coupling_size_MHz": 167, "highest_NQR_line_MHz": 50.0}, "Cu1": {"Vzz_1e21_V_per_m2": -2.04, "asymmetry": 0.9, "Vzz_axis": "towards a neighbouring Zr", "isotope": "63Cu", "quadrupole_coupling_size_MHz": 10.9, "highest_NQR_line_MHz": 6.12}, "Cu2": {"Vzz_1e21_V_per_m2": 4.28, "asymmetry": 0.32, "Vzz_axis": "at 80° to its shortest bond (to Cu)", "isotope": "63Cu", "quadrupole_coupling_size_MHz": 22.8, "highest_NQR_line_MHz": 11.6}}}, "structure": {"cell": {"a": 6.672, "b": 8.359, "c": 5.249, "beta": 103.34}, "sites": [["Zr", "2a", 0, 0, 0], ["Zr", "2a", 0.4921, 0, 0.0262], ["Zr", "4b", 0.1263, 0.2807, 0.6046], ["Pd", "2a", 0.8846, 0, 0.4584], ["Cu", "2a", 0.3041, 0, 0.47], ["Cu", "4b", 0.2805, 0.2459, 0.1558]], "relaxed_in": "r²SCAN", "starting_structure": "a calculated one, made by putting other elements into a structure from the Materials Project or the Crystallography Open Database and relaxing it with the learned potential PET-OMat"}, "ground_state": {"method": "r²SCAN", "program": "our DFT code", "energy_above_hull_meV_per_atom": 30, "magnetic_order": "none"}, "notes_on_the_results": {"notes": ["By Löwdin's projections, Cu1's d orbitals hold 9.64 electrons, and dxy + dx²−y² − (dxz + dyz)/2 − dz² is 0.00, with z along the axis of Vzz; Cu2's d orbitals hold 9.63 electrons, and dxy + dx²−y² − (dxz + dyz)/2 − dz² is −0.02, with z along the axis of Vzz. These counts move charge from anions to cations, so they compare only between sites with like neighbours, and to about 0.03 electron. A positive imbalance makes Vzz more positive, but uneven p orbitals, which aren't counted, often outweigh it.", "At Zr1, Zr2, Zr3 and Pd, a coarser mesh of k-points may change the gradient by up to a quarter, or by 0.04 × 10²¹ V/m² where it is small.", "Where the asymmetry is near 1, Vzz's sign and axis say little."]}, "run_times": {"this_property": ["Our DFT code, r²SCAN single point with electric field gradients, 2 runs (8 atoms): 48 s (1,280 k-points) and 1.7 min (2,880 k-points) on 16 vCPUs (AMD EPYC).", "Our DFT code, r²SCAN single point (8 atoms, 640 k-points): 38 s on 16 vCPUs (AMD EPYC).", "Together these used 50 vCPU-minutes."]}}